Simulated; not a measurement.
{"formula": "CsCuZrS3", "space_group": "Cmcm", "property": "a calculation that gave no result", "of": "the paramagnet's gap, local moments and mass enhancement, from its d electrons' repulsion", "method": {"name": "DFT+DMFT, starting from the crystal as relaxed in r²SCAN", "program": "Quantum ESPRESSO 7.5", "settings": {"double_counting": "fixed", "bands": "pbesol", "kelvin": 600, "anion_u": true}, "in_general": "Dynamical mean-field theory solves open d shells' density–density repulsion by quantum Monte Carlo, without magnetic order, spin–orbit coupling or correlations between atoms. It starts from DFT, with a fixed U lowering anions' p levels. U is from linear response (±0.5 eV), and J 70% of the atom's. Gaps are mostly within 1 eV of measurement (Fe₂O₃'s is nearly doubled), γ within about threefold. Some Mott insulators stay metallic. This calculation starts from PBEsol's bands. In our tests its gaps on r²SCAN's and PBEsol's bands differed by up to about 0.8 eV, either way. On r²SCAN's its γ was lower in 9 of 10 metals, typically by 15%, and so further below measurement in 8. On r²SCAN's bands over a third of the high-spin oxides of Mn, Fe and Co didn't settle, and so got no values. On PBEsol's, the fluoride MnF₂'s gap is 2 to 4 eV too narrow. Quantum ESPRESSO gives the bands and U. TRIQS gives the orbitals and lattice sums, and w2dynamics the Monte Carlo, which TRIQS repeats. Our own scripts run the loop, fit the self-energy, and derive gaps, masses and γ."}, "notes": ["Its times may leave out other runs that it had begun."], "structure": {"cell": {"a": 3.786, "b": 15.514, "c": 9.86}, "sites": [["Cs", "4c", 0, 0.258, 0.25], ["Cu", "4c", 0, 0.5338, 0.25], ["Zr", "4a", 0, 0, 0], ["S", "4c", 0, 0.9459, 0.25], ["S", "8f", 0, 0.3901, 0.5521]], "relaxed_in": "r²SCAN", "starting_structure": "a calculated one from the Alexandria database"}, "notes_on_the_results": {"notes": ["In PBEsol without spin, the d shell of Cu has under 0.25 states in the nearest 1.5 eV of the filled bands or of the empty ones. That is this method's cut-off, so it finds no open shell to correlate."]}, "run_times": {"this_calculation": ["Quantum ESPRESSO, PBEsol ground state with its orbital projections (12 atoms): 62 s on 16 vCPUs (AMD EPYC)."]}}